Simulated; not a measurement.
{"kind": "a ferroelectric domain wall's energy and its barrier to moving", "material": "PbTiO₃", "phase": "the tetragonal perovskite (P4mm), whose non-polar parent is cubic", "condition": "a bulk crystal strained across its polar axis, by −1% in both directions, with c relaxed, as in a film", "wall": "180° wall on (110)", "method": "Plane-wave PAW DFT at 0 K, with no applied field and no zero-point energy, in our DFT code, whose builds are named with the runs below. The main method is r²SCAN+rVV10, on whose forces the structures were relaxed. The periodic cell has 55 sites and two walls, and is 30 Å long. Its first two vectors are the single domain's, and its third was free, under that domain's own stress, so that the energies are enthalpies. The two domains were joined at a plane and relaxed, from 2 starts. The learned potential PET-MAD then relaxed 15 shaken or shifted copies of one wall, and found no other low form that passed our tests. The step is a climbing elastic band of 5 images, on which one wall moves by 2.71 Å to its next like place, everywhere at once. PET-MAD relaxed 4 starting paths, and DFT 2 of them, with steps that the potential proposed. All that was done again in r²SCAN and PBEsol, each from its own relaxed crystal. The values in LDA and HSE06 are single points on the main method's structures, which tend to agree better than separate relaxations would. In one test such points' barriers in the LDA and HSE06 changed by 15 mJ/m² with the cell's length, or about a fifth of a typical 180° wall's. Our DFT code's energies are on a 6×4×1 k-mesh through Γ, where the relaxations had it shifted, at a cutoff of 540 eV (510 in HSE06). Its search for lower electronic states was on for each of those points, which were closed shells, without spin. A real wall moves far more easily, by small nuclei and with the help of heat.", "numerical_checks": "In a few early wurtzites and PbTiO₃, VASP's wall energies and barriers on the same structures lay within 3% of these. In 19 walls a search three times as wide changed no energy by over 0.1%, and lowered no barrier by over 3.4 mJ/m² (7%). In short cells of 17 wurtzites and PbTiO₃ the RPA's wall energies lay 3 to 14% over r²SCAN's, and its barriers within 9%. In AgI, CuI and CuBr its energies were 25 to 290% higher, and its barriers up to 41%. In nine fluorites its energies lay within 3%, but for the Pbca wall's, which were about 10 mJ/m² (35 to 71%) lower, and its barriers were up to 54% higher. In longer cells GaN's values moved by under 1%, and the energy and barrier of PbTiO₃'s 90° wall by 1.5 and 11%.", "series": ["The 180° wall on (110), in bulk PbTiO₃ that is strained across its polar axis, changing the biaxial strain"], "lab_check": "No measured barrier or binding energy was found, nor any directly measured wall energy, so those are unchecked. The check on walls' widths was missed. In the main method PbTiO₃'s 90° wall has a width 2ξ of 3.5 Å, against 10 to 15 Å imaged at room temperature (65 to 77% less), and its energy of 70 mJ/m² is 40% above an estimate from those images (both as quoted in arXiv:cond-mat/0109257). Its 180° wall on SrTiO₃'s lattice goes from −90% to +90% in 1.4 cells, against 2 to 3 (arXiv:2209.01912). BaTiO₃'s 90° wall couldn't be compared, since its unstrained tetragonal phase is unstable at 0 K. PbTiO₃'s c/a is 1.086 in the main method and 1.167 in plain r²SCAN, against 1.064 at room temperature (2 and 10% more; doi:10.1107/S2052520616005114). Fe paired with an oxygen vacancy pins walls more than Nb does, as the hardening of PZT suggests (PMC5458888).", "wall_energy_mJ_per_m2": {"r²SCAN+rVV10": 235.2, "r²SCAN": 278.5, "PBEsol": 235.2, "LDA": 227.6, "HSE06": 245.7}, "barrier_to_one_step_mJ_per_m2": {"r²SCAN+rVV10": 209.8, "r²SCAN": 463.6, "PBEsol": 284.0, "LDA": 233.7, "HSE06": 249.8}, "agreement": "The methods agree on the sign of the wall's energy, and span 18% of the largest value. The methods agree on the sign of the barrier, and span 55% of the largest value.", "frame": "The wall lies in the xy plane, with the domain A above it and B below, and a step moves it upwards, so that B grows. From the non-polar parent, A's cations are shifted against its anions towards +x, and B's towards −x, and at a 90° wall both towards +z as well. A row is a line of atoms along x.", "in_r²SCAN+rVV10": {"single_domain": {"lattice_Å": {"a": 3.836, "c": 4.338}, "tensile_stress_GPa": {"a": -1.3, "c": 0.0}, "change_of_polarisation_as_the_wall_passes_by_Berry_phases_µC_per_cm2": 212.5}, "expansion_across_the_wall_pm": 2, "offset_of_A's_Ti_lattice_from_B's_along_x_and_y_pm": [42, 0], "width_2ξ_of_a_tanh_profile_Å": 2.5, "largest_polar_shift_along_y_in_the_wall_Å": 0.0, "rows_across_the_wall": {"columns": "element, height above the wall (Å), shift along x (Å) from the middle of its 12 or 6 oxygens", "rows": ["Pb -6.8 -0.594", "Ti -6.8 -0.414", "Pb -4.1 -0.584", "Ti -4.1 -0.409", "Pb -1.4 -0.437", "Ti -1.4 -0.349", "Pb 1.3 0.435", "Ti 1.3 0.348", "Pb 4.1 0.584", "Ti 4.1 0.408", "Pb 6.8 0.588", "Ti 6.8 0.414"]}, "bonds_and_charges": {"about": "An ion's neighbours are the counter-ions within 1.27 times the mean of its three shortest bonds.", "in_a_domain": {"Pb": {"ions_by_number_of_neighbours": {"8": 1}, "shortest_mean_longest_bond_Å": [2.488, 2.632, 2.775], "least_and_most_Bader_charge": [1.43, 1.43]}, "Ti": {"ions_by_number_of_neighbours": {"5": 1}, "shortest_mean_longest_bond_Å": [1.756, 1.921, 1.962], "least_and_most_Bader_charge": [2.29, 2.29]}, "O": {"least_and_most_Bader_charge": [-1.27, -1.18]}}, "within_2.9_Å_of_the_wall": {"O": {"least_and_most_Bader_charge": [-1.27, -1.2]}, "Pb": {"ions_by_number_of_neighbours": {"10": 2}, "shortest_mean_longest_bond_Å": [2.485, 2.772, 3.181], "least_and_most_Bader_charge": [1.43, 1.43]}, "Ti": {"ions_by_number_of_neighbours": {"5": 2}, "shortest_mean_longest_bond_Å": [1.777, 1.919, 1.98], "least_and_most_Bader_charge": [2.29, 2.3]}}, "the_same_at_the_top_of_the_step": {"Pb": {"ions_by_number_of_neighbours": {"9": 2, "12": 1}, "shortest_mean_longest_bond_Å": [2.42, 2.761, 3.183], "least_and_most_Bader_charge": [1.43, 1.43]}, "Ti": {"ions_by_number_of_neighbours": {"5": 2, "6": 1}, "shortest_mean_longest_bond_Å": [1.777, 1.951, 2.174], "least_and_most_Bader_charge": [2.3, 2.33]}, "O": {"least_and_most_Bader_charge": [-1.29, -1.2]}}}, "step": {"wall's_area_in_the_cell_Å2": 23.5, "images'_energies_meV": [0, 24, 123, 307, 121, 26, 0], "share_of_the_step's_dipole_by_formal_charges": [0.0, 0.09, 0.27, 0.5, 0.74, 0.91, 1.0], "furthest_move": "Pb, by 0.68 Å"}}, "in_r²SCAN": {"lattice_Å": {"a": 3.804, "c": 4.605}, "tensile_stress_GPa": {"a": -1.5, "c": 0.0}, "change_of_polarisation_as_the_wall_passes_by_Berry_phases_µC_per_cm2": 244.9, "width_2ξ_Å": 2.3}, "in_PBEsol": {"lattice_Å": {"a": 3.819, "c": 4.429}, "tensile_stress_GPa": {"a": -0.9, "c": 0.0}, "change_of_polarisation_as_the_wall_passes_by_Berry_phases_µC_per_cm2": 224.8, "width_2ξ_Å": 2.4}, "band_edges": {"about": "On the k-mesh, with the potentials lined up in the middles of the domains.", "r²SCAN+rVV10": {"gap_of_a_single_domain_eV": 2.059, "gap_of_the_cell_with_walls_eV": 2.08, "shifts_of_its_valence_and_conduction_edges_eV": [-0.04, -0.02]}, "HSE06": {"gap_of_a_single_domain_eV": 2.95, "gap_of_the_cell_with_walls_eV": 2.954, "shifts_of_its_valence_and_conduction_edges_eV": [-0.05, -0.04]}}, "structure_in_r²SCAN+rVV10": {"about": "The atoms within 5.5 Å of the plane where the domains were joined, in Å.", "cell": [[4.338, 0.0, 0.0], [0.0, 5.425, 0.0], [0.0, 2.713, 29.872]], "atoms": ["O 2.341 1.230 -5.431", "O 2.341 3.950 -5.431", "Pb -0.410 2.590 -4.067", "Ti 1.936 -0.123 -4.069", "O 0.173 -0.122 -4.032", "O 2.351 3.952 -2.720", "O 2.352 1.229 -2.720", "Pb -0.364 -0.123 -1.410", "Ti 1.920 2.590 -1.349", "O 0.143 2.590 -1.407", "O 2.141 1.233 0.003", "O 2.141 3.946 0.004", "Pb 0.305 2.590 1.417", "Ti 2.360 5.302 1.356", "O -0.201 5.302 1.416", "O 1.927 3.942 2.727", "O 1.928 1.239 2.726", "Pb 0.354 5.302 4.070", "Ti 2.344 2.590 4.076", "O -0.231 2.590 4.032", "O 1.944 1.237 5.438", "O 1.944 3.944 5.438"]}, "run_times": ["r²SCAN+rVV10 relaxation of the unit cell in our DFT code, with starts or steps proposed by the learned potential PET-MAD, and its Berry phases, 2 runs (5 atoms): 31 to 38 s each on 8 vCPUs (AMD EPYC).", "r²SCAN+rVV10 relaxations and elastic bands of a clean wall in our DFT code, with starts or steps proposed by the learned potential PET-MAD (55 atoms): 1,568 s on 16 vCPUs (AMD EPYC).", "r²SCAN+rVV10 single points in our DFT code, with a search for lower electronic states (55 atoms): 145 s on 16 vCPUs (AMD EPYC).", "LDA single points in our DFT code, with a search for lower electronic states (55 atoms): 40 s on 16 vCPUs (AMD EPYC).", "HSE06 single points in our DFT code, with a search for lower electronic states (55 atoms): 39 s on one H200.", "r²SCAN relaxation of the unit cell in our DFT code, with starts or steps proposed by the learned potential PET-MAD, and its Berry phases, 2 runs (5 atoms): 48 to 49 s each on 8 vCPUs (AMD EPYC).", "r²SCAN relaxations and elastic bands of a clean wall in our DFT code, with starts or steps proposed by the learned potential PET-MAD (55 atoms): 992 s on 16 vCPUs (AMD EPYC).", "r²SCAN single points in our DFT code, with a search for lower electronic states (55 atoms): 214 s on 16 vCPUs (AMD EPYC).", "PBEsol relaxation of the unit cell in our DFT code, with starts or steps proposed by the learned potential PET-MAD, and its Berry phases, 2 runs (5 atoms): 29 to 38 s each on 8 vCPUs (AMD EPYC).", "PBEsol relaxations and elastic bands of a clean wall in our DFT code, with starts or steps proposed by the learned potential PET-MAD (55 atoms): 1,332 s on 8 vCPUs (AMD EPYC).", "PBEsol single points in our DFT code, with a search for lower electronic states (55 atoms): 50 s on 16 vCPUs (AMD EPYC)."]}